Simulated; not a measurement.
{"formula": "InCrO4", "space_group": "Cmcm", "property": "magnetic ground state among collinear orders", "method": {"name": "r²SCAN+U (U = 1 eV on Cr)", "program": "dft", "known_error": "On oxides and halides with a U in our tests, it told rightly whether a magnet has a net moment or is an antiferromagnet in 158 of 184, missed measured ordered moments by 0.3 μB on average, and gave an order to 10 of 11 that really have none. Its competing phases and elements may have used any of our builds. Put on one zero, their energies agreed within 0.13 meV per atom in nine of ten, but about one magnetic run in fifty ended in another state."}, "notes": ["The moments are spins alone, and a site's is that within a sphere whose radius is about 0.4 of its atom's shortest bond.", "A label such as O1 counts that element's sites, in the structure's order."], "caution": "Some of these results are doubtful; see the notes after them.", "values": {"magnetic_order": "antiferromagnetic", "kind_of_order_is_decided_in_this_method": false, "net_moment_μB_per_formula_unit": 0.0, "site_moments_μB": {"Cr": [0.78, -0.78], "O1": [0.03, -0.03]}, "list_of_orders": [{"order": "the ground state's order (spins opposed in all of the Cr–Cr pairs at 4.03 Å, all at 4.78 Å and none at 5.02 Å)", "energy_meV_per_magnetic_atom": -0.8}, {"order": "spins opposed in half of the Cr–Cr pairs at 4.03 Å, half at 4.78 Å and none at 5.02 Å", "energy_meV_per_magnetic_atom": -0.5}, {"order": "parallel spins", "energy_meV_per_magnetic_atom": 0}, {"order": "spins opposed in half of the Cr–Cr pairs at 4.03 Å, half at 4.78 Å and half at 5.02 Å", "energy_meV_per_magnetic_atom": 1.0}]}, "structure": {"cell": {"a": 5.728, "b": 8.249, "c": 6.678}, "sites": [["In", "4a", 0, 0, 0], ["Cr", "4c", 0, 0.3634, 0.25], ["O", "8f", 0, 0.2596, 0.0391], ["O", "8g", 0.2411, 0.9787, 0.25]], "relaxed_in": "r²SCAN+U (U = 1 eV on Cr)", "starting_structure": "a calculated one from the Open Quantum Materials Database"}, "ground_state": {"method": "r²SCAN+U", "program": "dft", "energy_above_hull_meV_per_atom": 73}, "notes_on_the_results": {"notes": ["By their coarse meshes of k-points, the list's energies can be several meV off.", "The magnetic order is undecided, since the lowest states are too close to rank with confidence. One of them has a net moment of 1.0 μB per formula unit, and the values are for another. Spins are opposed in all of the Cr–Cr pairs at 4.03 Å and in all at 4.78 Å. The spins form alternating (001) layers, 3.3 Å apart.", "This is the lowest state found from 15 collinear starts. The list's distances and energies, per Cr, are from rougher runs with fewer k-points, on the structure relaxed from parallel spins. With the full k-points, and relaxed only where that promised a gain, this state lies 0.8 meV per Cr below parallel spins. Relaxing this order promised next to no gain, so its structure is the one to which the parallel start relaxed. The gap depends on the order: in r²SCAN+U and on the same k-points, another state, with a net moment of 1.0 μB per formula unit, has a gap that is 0.37 eV narrower. The list leaves out further states, from +1.1 up.", "The electrons with a U may settle in several states, and this is the lowest that a search found in this cell.", "In our tests on oxides of tetravalent or pentavalent Cr, so narrow a gap in r²SCAN with a U was typically a quarter of HSE06's. So it may be several times too narrow, though the only one that we could set against measurement was too wide."]}}